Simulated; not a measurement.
{"formula": "CaP", "space_group": "P-62m", "property": "spin–orbit splittings at the band edges", "method": {"name": "r²SCAN with spin–orbit coupling", "program": "dft", "known_error": "In our tests on 11 semiconductors with no atom heavier than tellurium, r²SCAN's split-off energies were typically 5% under the measured ones (in Carrier and Wei, arXiv:cond-mat/0403409), while its gaps are usually too narrow, and its spin splittings have had only one test against measurement (Sakano et al., arXiv:1205.3005)."}, "notes": ["The bands, and so the gap, were made self-consistent with spin–orbit coupling, with no atom moved."], "values": {"r²SCAN_gap_without_the_coupling_eV": 0.61, "r²SCAN_gap_with_the_coupling_eV": 0.59, "valence_top_at": "Γ", "conduction_bottom_at": "A", "valence_spin_splitting_meV": 0, "valence_spin_splitting_coefficient_α_eV_Å": "under 0.05", "conduction_spin_splitting_meV": 0, "conduction_spin_splitting_coefficient_α_eV_Å": "under 0.05"}, "structure": {"cell": {"a": 7.636, "c": 5.725}, "sites": [["Ca", "3f", 0.3083, 0, 0], ["Ca", "3g", 0.6428, 0, 0.5], ["P", "2e", 0, 0, 0.3042], ["P", "4h", "1/3", "2/3", 0.2008]], "relaxed_in": "r²SCAN", "starting_structure": "a calculated one from the Materials Project"}, "ground_state": {"method": "r²SCAN", "program": "dft", "energy_above_hull_meV_per_atom": 0, "magnetic_order": "none"}, "notes_on_the_results": {"notes": ["Without the coupling, neither edge is a threefold level that lies clear of the other bands, so no split-off energy is given.", "Spins at the valence edge: the band's two branches lie within 1 meV of each other. Near Γ they have no splitting that is linear in k, or one with a coefficient under 0.05 eV Å.", "Spins at the conduction edge: the band's two branches lie within 1 meV of each other. Near A they have no splitting that is linear in k, or one with a coefficient under 0.05 eV Å.", "The remaining notes are on the crystal's structure and ground state.", "At its size, the gap in r²SCAN is typically 20 to 40% too narrow, by our tests, and can be under half the real one."]}, "run_times": {"this_property": ["r²SCAN+SOC single point with band energies (12 atoms, 80 k-points, with a search for the band edges): 81 s on 16 vCPUs (AMD EPYC)."]}}